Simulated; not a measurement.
{"material": "amorphous In₂O₃", "defect": "interstitial Na", "method": "These results are calculated by density functional theory, in the hybrid HSE06 unless a key names another functional. The film is modelled by 6 periodic cells, with no surface, which were chosen from 8 for a low energy and a wide gap. First the learned potential PET-MAD-S 1.6 quenched them from the melt at about 60 K/ps, with springs to keep hot anions from pairing. r²SCAN then aged each by keeping whichever of over 100 local disturbances lowered it, and r²SCAN+rVV10 relaxed it to zero stress. Plain r²SCAN then relaxed its atoms once more. Each site is a random hollow of a cell. The film only relaxes about the defect, and isn't melted or annealed with it, so an impurity that was there during growth may be bonded otherwise. The search can move the defect by a bond or more, and to another place at each charge. Our plane-wave PAW DFT code relaxed each charge at fixed volume and spin, first in r²SCAN (500 eV) from distorted starts and from the neighbouring charges' structures, and then in HSE06 (450 eV) from the best of those, at the k-point (¼, ¼, ¼), with Γ too for the band edges. Spin–orbit coupling and zero-point motion are left out. Charged cells have Kumagai and Oba's correction, and vertical levels that of Gake et al., both in our own code, with the film's dielectric constants from perturbation theory in r²SCAN, at Γ in one to three of its cells.", "known_error": "In our tests, mostly on vacancies, H and main-group guests in oxides and nitrides, a site's thermodynamic level in HSE06 moved by 0.05 eV in VASP at the same structures (root mean square), by 0.2 in a cell four times as large, and by 0.2 with 60% more starts, which moved a mean of six sites by 0.1. Most hardly moved, and a few by 1 eV or more. Those starts moved HSE06's vertical levels by 0.4 eV, and formation energies in both HSE06 and r²SCAN by 0.2, apart from two sites in Si₃N₄. Where we compared them, HSE06's gaps of such cells lay from about 1.5 eV under measured ones (SiO₂ and AlN) to about 1 over (Nb₂O₅), so whether a level near an edge is in a real film's gap isn't settled.", "check_against_measurements": "In HSE06, eleven vertical levels in amorphous oxides were 0.9 eV from measured absorption, photoemission and detrapping energies (root mean square), which misses our bar of 0.6, though an absorption also has the attraction that these leave out. The error in a change was 1.2 eV, against 2.1 for predicting none. HSE06's thermodynamic levels in two silicate glasses failed against redox potentials in melts: under 80% of pairs were in order, and changes were worse than predicting none. A melt compensates each charge and these cells don't, and the errors follow the defect's charge, by about 1 eV for each unit.", "definitions": "A level is the Fermi level at which two relaxed charges are equal in energy, whatever barrier lies between them. A vertical level keeps the atoms of its first charge, and has no attraction between electron and hole. Each method's edges are its own highest filled and lowest empty levels of the same cell with nothing added. They can be tail states, and they and the film's own traps can lie on the miscoordinated atoms that a fast quench leaves. U is the level at which a charge gains an electron less that at which it loses one. It is given only at sites where every carrier is on or beside the defect, and the spin on the Na changes in both steps with no bond between anions made or broken, so its mean needn't be the difference of the mean levels. A carrier counts as spread if under about half of it lies in a sphere of 15 atoms' volume. So small a cell can't hold a shallow, hydrogen-like state. A state with no unpaired electron is spin-restricted. Each method has its own state of each charge, which is the lowest that it found, except that one with a spread carrier has to be 0.7 eV lower to count, and one with a carrier trapped elsewhere 0.5 eV. Charges that weren't tried can be lower, as the film itself can trap further carriers. A bond is any contact within 0.45 Å of the covalent radii's sum that no third atom bridges at over 80°. Formation energies have the Fermi level at the method's own valence edge, and exchange atoms with bcc Na. They leave out what the glass itself gained, where undoing the defect shows a gain. If the Na held all the change, its formal valence would be the charge. An atom's spin or share is that in its Voronoi cell.", "charges_tried": ["+1", "0"], "site": "3 of 6", "place_angstrom": [6.03, 5.2, 6.89], "the_host_cells_atoms_by_number_of_bonds_in_r2scan": {"In": {"5": 12, "6": 27, "7": 3}, "O": {"3": 9, "4": 54}}, "structure_before_relaxing_made_from_the_r2scan_host": {"lattice_angstrom": [[11.157, -0.24, 0.018], [-0.244, 11.034, -0.193], [0.017, -0.194, 11.084]], "positions_angstrom": {"In1": [0.47, 8.95, 3.51], "In2": [3.55, 8.64, 10.26], "In3": [1.09, 5.48, 7.4], "In4": [9.21, 4.5, 9.95], "In5": [7.95, 6.46, 6.85], "In6": [1.01, 10.67, 9.83], "In7": [0.74, 6.39, 1.38], "In8": [0.86, 4.03, 4.41], "In9": [8.56, 1.21, 9.35], "In10": [11.67, 1.39, 7.48], "In11": [6.11, 6.5, 10.21], "In12": [6.25, 3.25, 8.93], "In13": [3.61, 3.58, 2.26], "In14": [5.99, 6.28, 3.59], "In15": [4.14, 3.35, 5.49], "In16": [9.55, 10.64, 0.84], "In17": [5.46, 0.88, 3.47], "In18": [9.49, 3.65, 6.98], "In19": [9.84, 6.18, 4.03], "In20": [6.58, 3.97, 1.04], "In21": [2.51, 0.36, 5.22], "In22": [7.52, 0.49, 6.23], "In23": [6.46, 9.7, 0.56], "In24": [8.75, 7.3, 1.02], "In25": [5.17, 8.95, 5.55], "In26": [7.95, 8.87, 3.91], "In27": [1.12, 2.9, 10.88], "In28": [4.37, 0.89, 0.36], "In29": [7.74, 9.24, 8.67], "In30": [1.61, 0.7, 2.09], "In31": [5.0, 0.0, 8.32], "In32": [10.63, 7.41, 9.22], "In33": [3.22, 5.49, 10.63], "In34": [4.6, 6.03, 7.37], "In35": [2.7, 6.57, 4.72], "In36": [7.37, 3.56, 4.64], "In37": [2.17, 9.01, 7.15], "In38": [3.51, 8.71, 2.14], "In39": [9.76, 3.06, 2.04], "In40": [10.11, 0.87, 4.12], "In41": [3.2, 2.87, 8.47], "In42": [10.21, 9.56, 6.38], "O43": [4.48, 7.74, 3.77], "O44": [10.48, 7.41, 2.28], "O45": [2.34, 7.29, 11.41], "O46": [11.59, 2.15, 3.17], "O47": [0.45, 10.48, 7.79], "O48": [2.77, 2.06, 6.6], "O49": [2.87, 4.49, 3.97], "O50": [7.67, 5.64, 0.16], "O51": [9.03, -0.25, 7.83], "O52": [0.63, 6.06, 5.23], "O53": [3.76, 10.48, 6.22], "O54": [8.0, 10.67, 10.46], "O55": [8.98, 1.17, 2.35], "O56": [1.64, 1.67, 9.26], "O57": [5.71, 4.85, 5.12], "O58": [0.26, 1.12, 0.41], "O59": [8.79, 10.46, 4.99], "O60": [6.82, 1.4, 8.03], "O61": [1.27, 7.44, 8.21], "O62": [9.19, 7.98, 7.71], "O63": [7.86, 4.43, 8.14], "O64": [9.8, 8.12, 4.79], "O65": [3.57, 1.82, 3.9], "O66": [5.04, 8.04, 0.63], "O67": [2.92, 9.96, 8.8], "O68": [5.2, 10.19, 10.09], "O69": [8.83, 2.22, 5.49], "O70": [5.4, 2.26, 1.7], "O71": [1.91, 7.46, 2.98], "O72": [3.68, 7.68, 6.34], "O73": [5.12, 5.07, 2.12], "O74": [2.73, 2.16, 1.0], "O75": [2.94, 5.16, 6.44], "O76": [2.05, 4.72, 1.01], "O77": [7.92, 3.87, 2.69], "O78": [4.59, 1.72, 9.54], "O79": [6.85, 7.59, 5.31], "O80": [4.83, 3.87, 7.57], "O81": [2.47, 10.46, 0.33], "O82": [7.9, 6.83, 2.96], "O83": [4.1, 6.83, 9.28], "O84": [-0.35, 10.62, 2.59], "O85": [10.3, 5.34, 8.24], "O86": [6.23, 9.78, 7.26], "O87": [6.24, 10.34, 4.36], "O88": [10.07, 2.36, 8.57], "O89": [10.81, 4.73, 2.88], "O90": [7.68, 2.82, 10.48], "O91": [2.0, 4.4, 9.26], "O92": [10.4, 3.61, 0.18], "O93": [8.73, 5.08, 5.48], "O94": [10.6, 9.11, 10.46], "O95": [0.36, 3.59, 6.43], "O96": [6.38, 6.82, 8.09], "O97": [7.57, 8.02, 10.38], "O98": [6.04, 2.02, 5.14], "O99": [8.12, 9.28, 1.8], "O100": [5.14, -0.52, 1.96], "O101": [1.11, 9.32, 5.44], "O102": [5.18, 4.52, 10.42], "O103": [0.42, 0.77, 5.58], "O104": [10.32, 6.18, 10.9], "O105": [2.32, 10.29, 3.16], "Na106": [6.03, 5.2, 6.89]}}, "gap_in_hse06_ev": 2.2, "gap_in_r2scan_ev": 1.2, "levels": [{"charges": "+1/0", "above_valence_edge_in_hse06_ev": null, "below_conduction_edge_in_hse06_ev": null, "notes_on_hse06": ["Here there is no value, as a carrier is spread over the cell at charge 0."]}], "gained_by_the_glass_itself_in_hse06_ev": 0.13, "gained_by_the_glass_itself_in_r2scan_ev": 0.05, "states_in_hse06": [{"charge": "+1", "unpaired_electrons": 0, "lowest_of_the_charges_tried_at_fermi_levels": "throughout the gap", "formation_energy_in_r2scan_ev": -2.26, "correction_included_in_hse06_ev": 0.19, "bonds_of_the_added_Na": "O at 2.11, O at 2.11, O at 2.16, O at 2.22, O at 2.34 Å", "unpaired_electrons_tried_in_either_method": [0], "starts": {"HSE06": 1, "r²SCAN": 7}, "largest_force_ev_per_angstrom": 0.008, "relaxed_positions_of_atoms_that_moved_over_0.15_angstrom": {"In2": [3.45, 8.62, 10.37], "In5": [8.09, 6.89, 6.59], "In11": [6.25, 6.32, 9.98], "In12": [6.18, 3.02, 9.1], "In15": [4.08, 3.49, 5.49], "In21": [2.63, 0.56, 5.22], "In32": [10.74, 7.38, 9.34], "In34": [4.45, 6.18, 7.45], "In36": [7.55, 3.45, 4.42], "In38": [3.59, 8.92, 2.32], "O44": [10.43, 7.42, 2.44], "O45": [2.05, 7.17, 11.07], "O57": [5.75, 4.63, 4.81], "O60": [6.75, 1.24, 8.04], "O62": [9.22, 8.04, 7.93], "O63": [7.95, 3.96, 8.37], "O64": [9.36, 7.85, 5.16], "O65": [3.72, 1.94, 3.99], "O66": [4.8, 8.13, 0.8], "O69": [8.98, 2.21, 5.45], "O71": [1.95, 7.55, 2.85], "O77": [8.04, 3.91, 2.54], "O79": [6.64, 7.58, 5.23], "O83": [4.27, 6.89, 9.37], "O86": [6.09, 9.49, 7.46], "O88": [10.14, 2.22, 8.5], "O90": [7.61, 2.62, 10.63], "O96": [6.49, 6.39, 7.86], "O97": [7.41, 7.98, 10.41], "O98": [6.3, 1.97, 5.16], "O100": [5.21, -0.43, 2.07], "O101": [0.82, 9.03, 5.46], "Na106": [6.7, 4.48, 6.75]}}, {"charge": "0", "unpaired_electrons": 1, "carriers": "some spread over the cell", "bonds_of_the_added_Na": "O at 2.11, O at 2.11, O at 2.16, O at 2.22, O at 2.34 Å", "atoms_with_most_spin": [{"atom": "In17", "spin": 0.01, "from_the_added_atom_angstrom": 4.9, "bonds": "O at 2.04, O at 2.06, O at 2.14, O at 2.22, O at 2.22 Å"}], "unpaired_electrons_tried_in_either_method": [1], "starts": {"HSE06": 2, "r²SCAN": 12}, "largest_force_ev_per_angstrom": 0.032, "relaxed_positions_of_atoms_that_moved_over_0.15_angstrom": {"In2": [3.44, 8.62, 10.37], "In5": [8.09, 6.89, 6.59], "In11": [6.24, 6.33, 9.99], "In12": [6.17, 3.02, 9.1], "In15": [4.08, 3.5, 5.49], "In17": [5.57, 0.97, 3.52], "In21": [2.63, 0.56, 5.21], "In32": [10.74, 7.38, 9.34], "In34": [4.45, 6.18, 7.44], "In36": [7.55, 3.46, 4.42], "In38": [3.59, 8.92, 2.32], "O44": [10.43, 7.43, 2.44], "O45": [2.03, 7.17, 11.05], "O57": [5.75, 4.65, 4.82], "O60": [6.75, 1.24, 8.04], "O62": [9.22, 8.04, 7.93], "O63": [7.95, 3.95, 8.36], "O64": [9.36, 7.85, 5.16], "O65": [3.72, 1.95, 3.99], "O66": [4.8, 8.13, 0.8], "O69": [8.98, 2.21, 5.45], "O71": [1.95, 7.56, 2.84], "O77": [8.04, 3.91, 2.53], "O79": [6.64, 7.59, 5.23], "O83": [4.26, 6.89, 9.37], "O86": [6.08, 9.47, 7.48], "O88": [10.14, 2.21, 8.49], "O90": [7.61, 2.61, 10.63], "O96": [6.5, 6.39, 7.87], "O97": [7.41, 7.98, 10.42], "O98": [6.3, 1.99, 5.16], "O100": [5.21, -0.43, 2.08], "O101": [0.81, 9.03, 5.46], "O105": [2.32, 10.39, 3.26], "Na106": [6.7, 4.48, 6.75]}}]}